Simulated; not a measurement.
{"what": "Modifying a surface, as before an etch: added HCl, on diamond(100)-(2×1), with one H on each dimer atom", "coverage": "6 HCl molecules in the cell, which is 5.9 per nm², or 3/8 for each (1×1) cell of the unreconstructed face", "series": "The coverage changes, through 1, 2, 3, 4 and 6 in the cell.", "method": "Plane-wave PAW DFT in our DFT code, with a smooth cutoff centred on 570 eV, a Γ-centred 3×3 mesh, a dipole correction, and Gaussian smearing of 0.02 eV, extrapolated to zero. Slabs and gases were relaxed in r²SCAN+rVV10. RPBE, rev-vdW-DF2 and HSE06 are single points on the r²SCAN+rVV10 structures and lattice, and of those only rev-vdW-DF2 has dispersion. The cell keeps the untreated lattice, so a modified layer can be strained. Energies have no zero-point, thermal or spin–orbit terms, and none is a barrier. Each slab's energy had a search for lower electronic states, spin-polarised ones included (a lighter one in HSE06). Each gas is the lowest of a few shapes, in each functional's own lowest spin, which needn't be the measured ground state.", "starting_surface": "C₁₂₈H₃₂, over 101.2 Å². The slab was cut from the bulk crystal, with 8 atomic layers and a back of H-ended dimers. The lowest 3 layers and their H are held.", "search": "Basin hopping with short anneals, on the learned potentials PET-MAD-XS and PET-MAD-S (1.6), which have no spin, tried 10,797 structures, with the added atoms on the surface, in its bonds and beneath it. From the lowest, 200 more were tried on another learned potential. In at least one round the lowest there didn't count, as part of its layer had come off or stood too high. The lowest structures at a neighbouring coverage (after a further search), with other added elements and at a lower coverage (with whole molecules added) were also tried here, first on a learned potential. The structure shown was missed by this coverage's own search, and made by adding whole molecules to a lower coverage's lowest. The surface's own atoms could move, but none was added or lost. A structure didn't count if a molecule had come off (but for a hydride that hydrogen bonds hold), if two like added atoms had bonded, if one lay among the held atoms, or if it stood over 6 Å above the starting top. DFT calculated 24 of them and relaxed 10, with PET-MAD-S choosing the optimiser's steps. The lowest in this cell needn't be the real surface's form, nor one that it can reach.", "known_errors": "This kind's check against measurements passed for structures, and missed for energies and levels. In r²SCAN+rVV10, 25 bond lengths of adatoms on metals, Si and Ge were off by a mean 1.3% (0.03 Å), and the commonest site was right in all 30 layers, though for I on Ni(100) the lowest structure was a rebuilt one, and not the measured overlayer. It overbound H, O, Cl and I on metals by a mean 12% of the bond to the free atom (0.41 eV in 14 cases, against a mark of 8%), and by 28% in the four with a halogen. On those 14, rev-vdW-DF2 erred by 12% and RPBE by 5%. They take the lowest calculated coverage, which can be below the measured one. In r²SCAN+rVV10, eight changes of a work function, ionisation energy or electron affinity were off by a mean 38% (0.51 eV, against a mark of 25%), and 11 of 12 measured signs were right. The largest error was 87% (2.6 eV), for O on diamond, where the search found a rebuilt layer that the real surface needn't have. No binding energy was checked on a semiconductor. Against nine measured enthalpies of reactions among main-group gases, the bare electronic energies were off by a mean 2% (0.16 eV) in r²SCAN+rVV10, 8% in RPBE, 5% in rev-vdW-DF2 and 2% in HSE06. Against four of tungsten's fluorides, which also lack spin–orbit coupling, r²SCAN+rVV10 overbound by a mean 7% (0.9 eV). Removal energies haven't been checked against measurements, and aren't etch rates. They can jump by several eV between coverages, with how well the hole heals. Of about 1,600 whose remaining atoms another calculation also reached, a fifth were over 10% lower with the rest in its lowest known form. RPBE's removal energies can be far below the others'. In one test each on Si, TiN and HfO₂, relaxing the slabs in RPBE at its own volume raised them by 1, 5 and 19% (up to 0.65 eV), which closed under a fifth of that difference. A second search, twice as hard and from another seed, ended over 0.05 eV a cell above or below the first in 3 of 78 plain overlayers, and in 33 of 76 rebuilt layers. Those 33 differed by a median 3% of the mean reaction energy (0.04 eV), and four by over 10%. On the same structures and one k-point, VASP differed from our DFT code by a mean 0.7% in both 173 reaction energies (0.01 eV) and 100 removal energies (0.03 eV). Lower structures can still have been missed. A rebuilt layer's shift of levels depends on the structure that its search ended in, which all the methods share. In 76 such layers a second search moved it by a mean 22% (0.24 eV) in r²SCAN+rVV10, and by up to 2 eV, with a change of sign. It moved 78 plain overlayers' shifts by a mean 4%, and seven of those by 0.05 to 0.5 eV.", "lowest_structure_in_r²SCAN+rVV10": "Back bonds broken in the cell: 1. Added atoms that lie beneath a neighbour, other than H on N, O or a halogen: 0. Still whole: 5 of the 6 HCl. A whole HCl that only dispersion holds didn't count, and might be lower.", "reaction_energies_eV (negative is downhill)": [{"reaction": "HCl(g) → HCl(surface, split or whole)", "mean_from_the_starting_surface": {"r²SCAN+rVV10": -0.08, "RPBE": 0.3, "rev-vdW-DF2": -0.04, "HSE06": 0.14}, "methods_on_its_sign": "they disagree, though the two with dispersion agree", "mean_from_4_to_6_in_the_cell": {"r²SCAN+rVV10": -0.26, "RPBE": 0.02, "rev-vdW-DF2": -0.24, "HSE06": -0.07}}], "taking_off_an_atom": {"about": "The energy to take one atom of the surface into the gas, alone or with ligands from within 5 Å. PET-MAD-S ranked up to 12 unlike atoms that have enough within that reach, mostly with only their own and the nearest others, and DFT relaxed what the easiest of those left behind. That had no further search, so each value is an upper bound on its reaction's energy in this cell. A lone atom was taken from a modified site. Bonds and moves are net changes, since a like atom can drop into the hole. Only these products were tried.", "from_this_surface": [{"leaves_as": "CH₂(g)", "its_unpaired_electrons_in_r²SCAN+rVV10": 2, "energy_eV": {"r²SCAN+rVV10": 5.9, "RPBE": 5.06, "rev-vdW-DF2": 5.95, "HSE06": 6.16}, "methods_on_the_sign": "they agree", "bonds_cut": {"C–C": 2}, "its_ligands": "It had 2 of its 2 ligands already.", "atoms_tried": 12, "largest_move_of_the_rest_Å": 0.6}], "from_the_starting_surface": [{"leaves_as": "CH(g)", "its_unpaired_electrons_in_r²SCAN+rVV10": 1, "energy_eV": {"r²SCAN+rVV10": 10.74, "RPBE": 10.02, "rev-vdW-DF2": 10.79, "HSE06": 11.13}, "methods_on_the_sign": "they agree", "bonds_cut": {"C–C": 3}, "its_ligands": "It had 1 of its 1 ligand already.", "atoms_tried": 3, "largest_move_of_the_rest_Å": 0.38}], "gave_no_value": ["CCl₂", "CCl₄"]}, "the_modified_layer": {"about": "All in r²SCAN+rVV10, as means over each group. For the surface's own atoms, two numbers are the values before and after the modification. Bonds are judged by distance. A back bond joins two of the starting surface's atoms, other than H and terminal groups, and counts as broken once it's 25% longer or another atom has gone into it. ICOHP (more negative for a stronger covalent bond, and not a bond energy) and the bond order ICOBI come from our DFT code's own, still provisional projection, and compare only between bonds of the same elements. Bader's charges are left out where their basins are in doubt. Löwdin's depend on the projection, and show only trends.", "added_atoms": [{"atoms": "5 Cl, bonded to 1 H", "height_over_those_Å": 0.15, "Bader_charge_e": -0.35, "Löwdin_charge_e": -0.19, "Cl–H": {"length_Å": 1.301, "range_Å": [1.29, 1.34], "ICOHP_eV": -7.61, "ICOBI": 0.86}}, {"atoms": "1 Cl, bonded to 1 C", "height_over_those_Å": 1.75, "Bader_charge_e": -0.32, "Löwdin_charge_e": -0.04, "Cl–C": {"length_Å": 1.851, "ICOHP_eV": -7.03, "ICOBI": 0.87}}, {"atoms": "5 H, bonded to 1 Cl", "height_over_those_Å": -0.15, "Bader_charge_e": 0.34, "Löwdin_charge_e": 0.25, "H–Cl": {"length_Å": 1.301, "range_Å": [1.29, 1.34], "ICOHP_eV": -7.61, "ICOBI": 0.86}}, {"atoms": "1 H, bonded to 1 C", "height_over_those_Å": 0.44, "Bader_charge_e": 0.01, "Löwdin_charge_e": 0.18, "H–C": {"length_Å": 1.074, "ICOHP_eV": -9.23, "ICOBI": 0.9}}], "lowest_and_highest_added_atom_over_the_starting_top_Å": [-0.52, 2.79], "mean_distance_to_the_nearest_like_added_atom_Å": {"H": 2.83, "Cl": 3.53}, "the_surface's_atoms": [{"atoms": "1 C, bonded to 1 Cl of the added atoms", "rise_Å": -0.01, "Bader_charge_e": [0.01, 0.08], "change_of_Löwdin_charge_e": 0.2, "back_bonds_an_atom": {"before": 3.0, "kept": 3.0}, "kept_back_bonds": {"to": "C", "length_Å": [1.566, 1.571], "ICOHP_eV": [-10.08, -10.14], "ICOBI": [0.961, 0.956]}}, {"atoms": "1 C, bonded to 1 H of the added atoms", "rise_Å": 0.07, "Bader_charge_e": [0.01, 0.03], "change_of_Löwdin_charge_e": -0.16, "back_bonds_an_atom": {"before": 3.0, "kept": 2.0, "broken": 1.0}, "kept_back_bonds": {"to": "C", "length_Å": [1.538, 1.529], "ICOHP_eV": [-10.65, -10.71], "ICOBI": [0.973, 0.981]}}], "broken_back_bonds_in_the_cell": 1, "held_by_hydrogen_bonds_alone": {"HCl": 5}}, "levels_eV": {"about": "The edges are the highest filled and lowest empty levels on the mesh, from the vacuum over the top face. The whole slab's are often states of its untreated back, so the upper half's take only levels with a third or more of their weight above about the starting slab's middle, and can jump by 1 eV or more as a level crosses that share. They are a thin slab's, which may be surface states, and aren't the bulk's ionisation energy or electron affinity.", "edges": {"r²SCAN+rVV10": {"before": {"whole_slab": [-4.39, -0.44], "upper_half": [-4.39, -0.44]}, "after": {"whole_slab": [-5.18, -1.54], "upper_half": [-5.18, -1.54]}}, "HSE06": {"before": {"whole_slab": [-4.87, -0.55], "upper_half": [-4.87, -0.55]}, "after": {"whole_slab": [-5.67, -1.42], "upper_half": [-5.67, -1.42]}}}, "rise_of_the_vacuum_level_over_the_held_atoms'_potential": {"r²SCAN+rVV10": 0.78, "RPBE": 0.77, "rev-vdW-DF2": 0.73, "HSE06": 0.79}}, "other_structures": {"others_that_r²SCAN+rVV10_relaxed_to_within_0.01_to_0.2_eV_a_cell": 1, "some_with_other_sites_or_bonds (which needn't be the next lowest)": [{"r²SCAN+rVV10_energy_above_this_one_eV_a_cell": 0.67, "added_atoms": "4 Cl bonded to 1 H; 3 H bonded to 1 C; 3 H bonded to 1 Cl; 2 Cl bonded to 1 C. Broken bonds of the surface's own: 2."}, {"r²SCAN+rVV10_energy_above_this_one_eV_a_cell": 1.07, "added_atoms": "4 Cl bonded to 1 H; 4 H bonded to 1 Cl; 2 Cl bonded to 1 C; 2 H bonded to 1 C. Broken bonds of the surface's own: 2."}]}, "structure": {"about": "Relaxed in r²SCAN+rVV10, in Cartesian Å, and without its 80 deepest atoms.", "cell": [[10.062, 0.0, 0.0], [0.0, 10.062, 0.0], [0.0, 0.0, 28.0]], "added": ["Cl 4.74 1.50 12.92", "H 0.33 0.64 12.82", "Cl 8.44 1.79 12.81", "H 6.00 1.76 12.77", "H 4.05 3.76 12.74", "Cl 8.69 7.55 12.72", "Cl 1.39 9.96 12.69", "H 9.78 8.24 12.67", "Cl 3.79 5.02 12.60", "H 9.02 2.65 11.98", "Cl 0.04 3.92 10.86", "H 7.54 0.20 9.61"], "others": ["H 5.01 3.76 10.14", "H 2.54 3.76 10.13", "H 2.51 8.80 10.13", "H 5.04 8.80 10.12", "H 7.55 8.69 10.12", "H 10.05 8.81 10.11", "H 0.03 1.27 10.11", "H 5.01 1.28 10.11", "H 2.52 1.27 10.11", "H 7.55 6.43 10.11", "H 2.51 6.31 10.10", "H 10.05 6.35 10.10", "H 5.04 6.31 10.10", "H 7.51 3.27 10.08", "H 7.55 1.81 10.04", "H 7.53 4.87 9.63", "C 7.53 3.89 9.20", "C 7.55 1.18 9.17", "C 5.03 3.35 9.13", "C 2.53 3.34 9.13", "C 2.52 8.38 9.12", "C 5.03 8.37 9.11", "C 10.06 3.32 9.11", "C 5.03 1.71 9.11", "C 2.52 1.71 9.11", "C 10.06 8.38 9.11", "C 2.52 6.75 9.10", "C 10.06 1.69 9.10", "C 5.03 6.75 9.10", "C 0.00 6.77 9.10", "C 7.55 8.35 9.09", "C 7.55 6.78 9.07", "C 8.79 3.76 8.35", "C 1.26 3.71 8.33", "C 6.29 3.76 8.33", "C 3.78 3.70 8.31", "C 3.77 8.74 8.31", "C 1.26 8.74 8.31", "C 6.29 1.32 8.31", "C 8.80 1.31 8.30", "C 6.28 8.73 8.29", "C 8.81 8.74 8.29", "C 1.26 6.41 8.29", "C 1.26 1.36 8.29", "C 3.78 1.37 8.29", "C 3.77 6.40 8.29", "C 8.81 6.41 8.28", "C 6.28 6.41 8.27", "C 1.26 5.04 7.50", "C 3.77 5.04 7.49", "C 3.77 0.01 7.49", "C 1.26 0.00 7.49", "C 8.83 5.06 7.48", "C 6.27 5.05 7.47", "C 6.27 10.05 7.47", "C 8.82 10.05 7.46", "C 8.76 2.55 7.37", "C 6.33 2.55 7.37", "C 1.25 2.55 7.32", "C 3.78 2.56 7.31", "C 3.77 7.59 7.31", "C 1.26 7.59 7.30", "C 6.28 7.59 7.30", "C 8.81 7.59 7.29", "C 2.51 5.04 6.57", "C 2.52 0.01 6.57", "C 7.55 5.04 6.56", "C 0.01 5.04 6.56", "C 5.02 5.04 6.56", "C 7.55 0.00 6.56", "C 5.03 0.00 6.56", "C 0.01 0.00 6.55", "C 10.05 2.55 6.48", "C 5.05 2.55 6.48", "C 7.55 2.56 6.48", "C 2.52 2.56 6.46", "C 2.52 7.59 6.45", "C 5.03 7.59 6.45", "C 7.55 7.59 6.45", "C 0.00 7.59 6.45"]}, "run_times": ["r²SCAN+rVV10 relaxation of the starting surface in our DFT code, with other functionals' single points (160 atoms): 915 s on 16 vCPUs (Intel Xeon).", "r²SCAN+rVV10 relaxations of a gas in our DFT code, with other functionals' single points, 3 runs (2 to 3 atoms): 291 to 1,543 s each on 8 vCPUs (AMD EPYC).", "relaxations with the treatment undone, on the learned potential PET-MAD-S (1.6): 64 s on 16 vCPUs (AMD EPYC 9755).", "r²SCAN+rVV10 relaxations of the surfaces that products leave behind, in our DFT code, with other functionals' single points, 3 runs (158 to 169 atoms): 6,052 to 7,545 s each on 16 vCPUs (Intel Xeon, Intel Xeon 6975P-C, Intel Xeon Platinum 8259CL).", "HSE06 single points in our DFT code, from r²SCAN+rVV10's states, 2 runs (158 to 169 atoms): 101 to 255 s each on one H100.", "a look for atoms to remove, on the learned potential PET-MAD-S (1.6), 2 runs: 74 to 134 s each on 16 vCPUs (AMD EPYC, Intel Xeon).", "basin hopping on the learned potentials PET-MAD-XS and PET-MAD-S (1.6), 3 runs (172 atoms): 5,382 to 10,548 s each on 16 vCPUs (AMD EPYC, Intel Xeon).", "random changes to structures, with no calculation: 8 s on 4 vCPUs (AMD EPYC).", "relaxations with a learned potential, and not DFT, 5 runs (172 atoms): 1 to 54 s each on one shared H100.", "r²SCAN+rVV10 relaxations of a coverage's candidates in our DFT code, with other functionals' single points, 3 runs (172 atoms): 1,427 to 3,788 s each on 16 vCPUs (AMD EPYC 9755, Intel Xeon, Intel Xeon 6975P-C)."]}